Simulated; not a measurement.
{"series": "Ions by the loss of X from SiBr2X, in the gas", "what_changes": "the ligand X", "about": "These values are gathered from the members' own records, and the series may have further members that aren't given here. A pair of members is compared in the methods that have both. The methods disagree on it if two put it in opposite orders, each by more than any stated margin, and it's otherwise too close to tell if one is within that margin. Signs are counted likewise. A percentage is null where the mean size is within the margin. Agreement between methods doesn't show that they're right.", "quantities": [{"quantity": "the threshold at 0 K of dissociative attachment, with the electron on what is lost, in eV", "methods_and_checks": ["A threshold is the least energy that an electron has to bring for the parts at rest, with no barrier or resonance calculated, and a negative one means that the step gives out energy. Single points in PySCF, in a triple-zeta basis with diffuse functions (quadruple zeta for CCSD(T)), on ωB97X-D3(BJ) structures, with a shared spin–orbit shift and, unless the value is vertical, zero-point energy. A member may never have been made. Each ion has the lowest form that any start reached. Other isomers weren't searched for, and may lie lower. Thresholds of attachment aren't checked against measurements."], "members": [{"member": "e⁻ + SiHBr2 → SiBr2 + H⁻ (X = H)", "ωB97M-V": 1.12, "PBE0-D3(BJ)": 1.49, "r²SCAN-D4": 1.53, "B2GP-PLYP-D3(BJ)": 1.5, "CCSD(T)": 1.29}, {"member": "e⁻ + SiMeBr2 → SiBr2 + CH3⁻ (X = Me)", "ωB97M-V": 1.89, "PBE0-D3(BJ)": 2.25, "r²SCAN-D4": 2.25, "B2GP-PLYP-D3(BJ)": 2.09, "CCSD(T)": 1.96}, {"member": "e⁻ + SiFBr2 → SiBr2 + F⁻ (X = F)", "ωB97M-V": 1.17, "PBE0-D3(BJ)": 1.41, "r²SCAN-D4": 1.59, "B2GP-PLYP-D3(BJ)": 1.29, "CCSD(T)": 1.29}, {"member": "e⁻ + SiClBr2 → SiBr2 + Cl⁻ (X = Cl)", "ωB97M-V": -0.83, "PBE0-D3(BJ)": -0.51, "r²SCAN-D4": -0.43, "B2GP-PLYP-D3(BJ)": -0.65, "CCSD(T)": -0.72}, {"member": "e⁻ + SiBr3 → SiBr2 + Br⁻ (X = Br)", "ωB97M-V": -1.24, "PBE0-D3(BJ)": -0.9, "r²SCAN-D4": -0.84, "B2GP-PLYP-D3(BJ)": -1.03, "CCSD(T)": -1.16}, {"member": "e⁻ + SiBr2I → SiBr2 + I⁻ (X = I)", "ωB97M-V": -1.68, "PBE0-D3(BJ)": -1.31, "r²SCAN-D4": -1.28, "B2GP-PLYP-D3(BJ)": -1.41, "CCSD(T)": -1.59}], "agreement": {"margin": 0.05, "all methods": {"on_each_member's_sign": {"agree": 6, "disagree": 0}, "on_each_pair's_order": {"agree": 14, "disagree": 1}}, "PBE0-D3(BJ) against ωB97M-V": {"on_each_member's_sign": {"agree": 6, "disagree": 0}, "on_each_pair's_order": {"agree": 14, "disagree": 0, "too_close_to_tell": 1}, "mean_difference": 0.333, "mean_absolute_difference_as_percent_of_the_mean_size": 25.2, "mean_absolute_difference_in_changes_between_members_as_percent_of_their_mean_size": 3.0}, "r²SCAN-D4 against ωB97M-V": {"on_each_member's_sign": {"agree": 6, "disagree": 0}, "on_each_pair's_order": {"agree": 14, "disagree": 0, "too_close_to_tell": 1}, "mean_difference": 0.398, "mean_absolute_difference_as_percent_of_the_mean_size": 30.1, "mean_absolute_difference_in_changes_between_members_as_percent_of_their_mean_size": 1.2}, "B2GP-PLYP-D3(BJ) against ωB97M-V": {"on_each_member's_sign": {"agree": 6, "disagree": 0}, "on_each_pair's_order": {"agree": 14, "disagree": 0, "too_close_to_tell": 1}, "mean_difference": 0.227, "mean_absolute_difference_as_percent_of_the_mean_size": 17.2, "mean_absolute_difference_in_changes_between_members_as_percent_of_their_mean_size": 5.8}, "CCSD(T) against ωB97M-V": {"on_each_member's_sign": {"agree": 6, "disagree": 0}, "on_each_pair's_order": {"agree": 14, "disagree": 0, "too_close_to_tell": 1}, "mean_difference": 0.107, "mean_absolute_difference_as_percent_of_the_mean_size": 8.1, "mean_absolute_difference_in_changes_between_members_as_percent_of_their_mean_size": 2.4}}}, {"quantity": "the threshold at 0 K of dissociative ionisation, in eV", "methods_and_checks": ["A threshold is the least energy that an electron has to bring for the parts at rest, with no barrier or resonance calculated, and a negative one means that the step gives out energy. Single points in PySCF, in a triple-zeta basis with diffuse functions (quadruple zeta for CCSD(T)), on ωB97X-D3(BJ) structures, with a shared spin–orbit shift and, unless the value is vertical, zero-point energy. A member may never have been made. Each ion has the lowest form that any start reached. Other isomers weren't searched for, and may lie lower. The check that follows covers only the members that are marked as within it. On 16 measured thresholds of dissociative ionisation (of halomethanes, three hydrides and three carbonyls), ωB97M-V is off by a mean of 0.25 eV (2.1%), which passes the limit of 3% that was set beforehand, as do its trends."], "members": [{"member": "e⁻ + SiHBr2 → SiBr2⁺ + H + 2 e⁻ (X = H)", "ωB97M-V": 11.16, "PBE0-D3(BJ)": 11.18, "r²SCAN-D4": 11.21, "B2GP-PLYP-D3(BJ)": 11.15, "CCSD(T)": 11.27}, {"member": "e⁻ + SiMeBr2 → SiBr2⁺ + CH3 + 2 e⁻ (X = Me)", "ωB97M-V": 11.22, "PBE0-D3(BJ)": 11.28, "r²SCAN-D4": 11.12, "B2GP-PLYP-D3(BJ)": 11.19, "CCSD(T)": 11.28}, {"member": "e⁻ + SiFBr2 → SiBr2⁺ + F + 2 e⁻ (X = F)", "ωB97M-V": 13.78, "PBE0-D3(BJ)": 13.74, "r²SCAN-D4": 13.87, "B2GP-PLYP-D3(BJ)": 13.79, "CCSD(T)": 13.89}, {"member": "e⁻ + SiClBr2 → SiBr2⁺ + Cl + 2 e⁻ (X = Cl)", "ωB97M-V": 12.03, "PBE0-D3(BJ)": 12.11, "r²SCAN-D4": 12.13, "B2GP-PLYP-D3(BJ)": 12.0, "CCSD(T)": 12.06}, {"member": "e⁻ + SiBr3 → SiBr2⁺ + Br + 2 e⁻ (X = Br)", "ωB97M-V": 11.27, "PBE0-D3(BJ)": 11.47, "r²SCAN-D4": 11.48, "B2GP-PLYP-D3(BJ)": 11.35, "CCSD(T)": 11.37}, {"member": "e⁻ + SiBr2I → SiBr2⁺ + I + 2 e⁻ (X = I)", "ωB97M-V": 10.52, "PBE0-D3(BJ)": 10.77, "r²SCAN-D4": 10.72, "B2GP-PLYP-D3(BJ)": 10.65, "CCSD(T)": 10.61}], "agreement": {"margin": 0.05, "all methods": {"on_each_member's_sign": {"agree": 6, "disagree": 0}, "on_each_pair's_order": {"agree": 13, "disagree": 1, "too_close_to_tell": 1}}, "PBE0-D3(BJ) against ωB97M-V": {"on_each_member's_sign": {"agree": 6, "disagree": 0}, "on_each_pair's_order": {"agree": 14, "disagree": 0, "too_close_to_tell": 1}, "mean_difference": 0.095, "mean_absolute_difference_as_percent_of_the_mean_size": 0.9, "mean_absolute_difference_in_changes_between_members_as_percent_of_their_mean_size": 10.6}, "r²SCAN-D4 against ωB97M-V": {"on_each_member's_sign": {"agree": 6, "disagree": 0}, "on_each_pair's_order": {"agree": 13, "disagree": 1, "too_close_to_tell": 1}, "mean_difference": 0.0917, "mean_absolute_difference_as_percent_of_the_mean_size": 1.1, "mean_absolute_difference_in_changes_between_members_as_percent_of_their_mean_size": 10.6}, "B2GP-PLYP-D3(BJ) against ωB97M-V": {"on_each_member's_sign": {"agree": 6, "disagree": 0}, "on_each_pair's_order": {"agree": 13, "disagree": 0, "too_close_to_tell": 2}, "mean_difference": 0.025, "mean_absolute_difference_as_percent_of_the_mean_size": 0.4, "mean_absolute_difference_in_changes_between_members_as_percent_of_their_mean_size": 6.1}, "CCSD(T) against ωB97M-V": {"on_each_member's_sign": {"agree": 6, "disagree": 0}, "on_each_pair's_order": {"agree": 13, "disagree": 0, "too_close_to_tell": 2}, "mean_difference": 0.0833, "mean_absolute_difference_as_percent_of_the_mean_size": 0.7, "mean_absolute_difference_in_changes_between_members_as_percent_of_their_mean_size": 3.0}}}, {"quantity": "the threshold at 0 K of dissociative attachment, with the electron on what remains, in eV", "methods_and_checks": ["A threshold is the least energy that an electron has to bring for the parts at rest, with no barrier or resonance calculated, and a negative one means that the step gives out energy. Single points in PySCF, in a triple-zeta basis with diffuse functions (quadruple zeta for CCSD(T)), on ωB97X-D3(BJ) structures, with a shared spin–orbit shift and, unless the value is vertical, zero-point energy. A member may never have been made. Each ion has the lowest form that any start reached. Other isomers weren't searched for, and may lie lower. Thresholds of attachment aren't checked against measurements."], "members": [{"member": "e⁻ + SiHBr2 → SiBr2⁻ + H (X = H)", "ωB97M-V": 0.54, "PBE0-D3(BJ)": 0.53, "r²SCAN-D4": 0.63, "B2GP-PLYP-D3(BJ)": 0.58, "CCSD(T)": 0.56}, {"member": "e⁻ + SiMeBr2 → SiBr2⁻ + CH3 (X = Me)", "ωB97M-V": 0.6, "PBE0-D3(BJ)": 0.63, "r²SCAN-D4": 0.54, "B2GP-PLYP-D3(BJ)": 0.62, "CCSD(T)": 0.57}, {"member": "e⁻ + SiFBr2 → SiBr2⁻ + F (X = F)", "ωB97M-V": 3.16, "PBE0-D3(BJ)": 3.08, "r²SCAN-D4": 3.29, "B2GP-PLYP-D3(BJ)": 3.21, "CCSD(T)": 3.18}, {"member": "e⁻ + SiClBr2 → SiBr2⁻ + Cl (X = Cl)", "ωB97M-V": 1.41, "PBE0-D3(BJ)": 1.46, "r²SCAN-D4": 1.55, "B2GP-PLYP-D3(BJ)": 1.43, "CCSD(T)": 1.35}, {"member": "e⁻ + SiBr3 → SiBr2⁻ + Br (X = Br)", "ωB97M-V": 0.65, "PBE0-D3(BJ)": 0.81, "r²SCAN-D4": 0.9, "B2GP-PLYP-D3(BJ)": 0.78, "CCSD(T)": 0.65}, {"member": "e⁻ + SiBr2I → SiBr2⁻ + I (X = I)", "ωB97M-V": -0.11, "PBE0-D3(BJ)": 0.12, "r²SCAN-D4": 0.14, "B2GP-PLYP-D3(BJ)": 0.08, "CCSD(T)": -0.1}], "agreement": {"margin": 0.05, "all methods": {"on_each_member's_sign": {"agree": 5, "disagree": 1}, "on_each_pair's_order": {"agree": 13, "disagree": 1, "too_close_to_tell": 1}}, "PBE0-D3(BJ) against ωB97M-V": {"on_each_member's_sign": {"agree": 5, "disagree": 1}, "on_each_pair's_order": {"agree": 14, "disagree": 0, "too_close_to_tell": 1}, "mean_difference": 0.0633, "mean_absolute_difference_as_percent_of_the_mean_size": 8.7, "mean_absolute_difference_in_changes_between_members_as_percent_of_their_mean_size": 10.9}, "r²SCAN-D4 against ωB97M-V": {"on_each_member's_sign": {"agree": 5, "disagree": 1}, "on_each_pair's_order": {"agree": 13, "disagree": 1, "too_close_to_tell": 1}, "mean_difference": 0.133, "mean_absolute_difference_as_percent_of_the_mean_size": 14.2, "mean_absolute_difference_in_changes_between_members_as_percent_of_their_mean_size": 10.7}, "B2GP-PLYP-D3(BJ) against ωB97M-V": {"on_each_member's_sign": {"agree": 5, "disagree": 1}, "on_each_pair's_order": {"agree": 13, "disagree": 0, "too_close_to_tell": 2}, "mean_difference": 0.075, "mean_absolute_difference_as_percent_of_the_mean_size": 7.0, "mean_absolute_difference_in_changes_between_members_as_percent_of_their_mean_size": 6.3}, "CCSD(T) against ωB97M-V": {"on_each_member's_sign": {"agree": 6, "disagree": 0}, "on_each_pair's_order": {"agree": 13, "disagree": 0, "too_close_to_tell": 2}, "mean_difference": -0.00667, "mean_absolute_difference_as_percent_of_the_mean_size": 2.2, "mean_absolute_difference_in_changes_between_members_as_percent_of_their_mean_size": 2.9}}}]}